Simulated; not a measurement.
{"formula": "CaLa5In3", "space_group": "P-62m", "property": "surface energy and work function", "of": {"face": "(1 0 -1 1)", "termination": "half a plane of LaIn, with La at 0.59 Å and La at 0.86 Å beneath it as cut"}, "method": {"name": "r²SCAN on a slab", "program": "dft", "known_error": "In our r²SCAN tests on four faces of Fe and Ni, work functions were 0.25 to 1.0 eV too low, and Fe's mean surface energy matched measurement; other magnets' are untested."}, "notes": ["The slab was started in the crystal's magnetic order, and no other was tried at the face.", "The surface stress is rough: in our test on one face of a metal, it went from 0.8 to 1.9 N/m with the mesh and the thickness.", "The moments are sizes, for each element's outermost atoms, however deep those lie. Each is within a sphere whose radius is about 0.4 of its atom's shortest bond, so a change in that bond at the face changes the value by that alone.", "The cut leaves half of one plane on each side, and a face that ends in a whole plane can have very different values.", "The cut breaks 16.5 La–In (3.26 to 3.85 Å), 9.2 La–La (3.68 to 3.88 Å), 2.8 Ca–In (3.76 Å), 2.8 Ca–La (3.67 Å) and 0.9 Ca–Ca (3.60 Å) bonds per nm², for the two new faces together.", "The slab is bare and stoichiometric. A learned potential (PET-OMat) chose its cut and starting positions, from which r²SCAN relaxed it, with its middle held. A reconstruction may have been missed, and no other thickness was tried."], "caution": "Some of these results are doubtful; see the notes after them.", "structure": {"cell": {"a": 9.834, "c": 7.078}, "sites": [["Ca", "2e", 0, 0, 0.2457], ["La", "3f", 0.3415, 0, 0], ["La", "3g", 0.6744, 0, 0.5], ["La", "4h", "1/3", "2/3", 0.2744], ["In", "3f", 0.6748, 0, 0], ["In", "3g", 0.3362, 0, 0.5]], "relaxed_in": "r²SCAN", "starting_structure": "a calculated one from the Alexandria database", "slab": {"atoms": 72, "thickness_A": 10.9, "surface_cell": {"a": 9.83, "b": 22.15, "gamma": 90.0}}}, "values": {"surface_energy_J_per_m2": 0.89, "work_function_eV": 2.97, "tensile_surface_stress_averaged_over_directions_N_per_m": 0.7, "outer_atoms_move_out_from_slab_middle_A": {"In": -0.44, "La": -0.23}, "moment_within_spheres_of_topmost_atoms_μB": {"La": 0.1}, "their_moment_within_spheres_in_the_crystal_μB": {"La": 0.15}}, "ground_state": {"method": "r²SCAN", "program": "dft", "energy_above_hull_meV_per_atom": 0, "magnetic_order": "ferromagnetic"}, "notes_on_the_results": {"notes": ["Those differ slightly, which adds to the error of any difference between the runs, and can by itself fail a check.", "Another cut of this face gives 0.89 J/m², as the mean of its two sides.", "Another cut of this face gives 0.91 J/m².", "The remaining notes are on the crystal's structure and ground state.", "The crystal's relaxation began in space group P6_3/mcm with 18 atoms in the primitive cell, and didn't keep that symmetry.", "DFT often gives a metal weak moments that the real one lacks, so this one's may not be real."]}, "run_times": {"this_property": ["The learned potential PET-OMat, first guess at the structure, which DFT may not use (36 atoms): 11 s on 4 vCPUs (AMD EPYC).", "The learned potential PET-OMat, screening and relaxations of candidate slabs, 4 runs: from 80 s (at most 96 atoms, 1 face) to 3.2 min (at most 96 atoms, 4 faces) on 16 vCPUs (AMD EPYC), summing to 8.9 min.", "r²SCAN relaxation in a fixed cell (72 atoms, 12 k-points, spin-polarised, cell with vacuum, 5 steps): 4.1 h on 16 vCPUs (AMD EPYC).", "r²SCAN single point, 7 runs (spin-polarised): from 4.4 min (72 atoms, 120 k-points) to 17 min (72 atoms, 18 k-points, cell with vacuum) on 32 vCPUs, summing to 72 min.", "r²SCAN single point, 3 runs (36 atoms, spin-polarised): from 87 s (180 k-points) to 3.6 min (36 k-points, cell with vacuum) on 16 vCPUs, summing to 8.4 min.", "r²SCAN relaxation in a fixed cell (36 atoms, 16 k-points, spin-polarised, cell with vacuum, 7 steps): 2.1 min on 16 vCPUs (AMD EPYC).", "r²SCAN relaxation in a fixed cell, 4 runs (72 atoms, spin-polarised, cell with vacuum): from 7.8 min (8 k-points, 6 steps) to 63 min (12 k-points, 12 steps) on 32 vCPUs, summing to 97 min.", "Together these used 162 vCPU-hours.", "These runs were for 6 cuts of its faces together."]}}